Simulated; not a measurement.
{"formula": "Y8CTe3Se3", "space_group": "R-3m", "property": "orbital make-up of the electronic states", "method": {"name": "r²SCAN+rVV10, with Löwdin's projections of the states", "program": "our DFT code", "known_error": "In our tests on 61 crystals, our DFT code and VASP agreed within 0.05 eV on a centre and 1 point on a share nine times in ten, but another choice of orbitals often changes a share by 10 to 60% of itself, and typically moves a centre by 0.1 eV, or by 0.3 for an early metal's d and 0.7 for a metal's p."}, "notes": ["Our DFT code projects the states on free atoms' orbitals, made orthogonal by Löwdin's method, and our own script averages over energy, so counts and shares are approximate.", "A shell's centre is the mean energy of the middle 80% of its filled states, over all its element's atoms, and its marks are the means around their 10% and 90% points. Its count includes its share of the bonds, so a formally empty shell has one too.", "Energies are from the Fermi level, and states are counted down to −17 eV. A shell may have gaps between its marks, so its centre is a mean and needn't be a level. Weight in a distant band can pull a mark far out, and the centre too.", "Densities of states are of both spins, and are converged to about 5%, except beside narrow peaks and in dips. Those at the Fermi level are averaged over about 0.1 eV, so beside a steep edge they take in its tail.", "The rest of the states lies in shells that aren't named, such as most elements' outer s, or in no orbital, as between the atoms. Most metals' empty p shells aren't projected on, so their neighbours' counts and shares take in part of that weight.", "The d shell of Y is wide enough to take in part of the neighbours' states, so its weight in the filled states and at the Fermi level can be too high.", "These states are calculated without spin–orbit coupling, which would split Se 4p and Te 5p."], "values": {"filled_shells": {"Y 4d": {"electrons_per_atom": 2.2, "centre_eV": null, "lower_mark_eV": null, "upper_mark_eV": -0.2}, "C 2p": {"electrons_per_atom": 3.3, "centre_eV": -2.64, "lower_mark_eV": -2.9, "upper_mark_eV": -2.5}, "Te 5s": {"electrons_per_atom": 1.6, "centre_eV": -12.56, "lower_mark_eV": -12.8, "upper_mark_eV": -12.3}, "Te 5p": {"electrons_per_atom": 4.5, "centre_eV": -4.17, "lower_mark_eV": -5.5, "upper_mark_eV": -3.0}, "Se 4p": {"electrons_per_atom": 4.5, "centre_eV": -5.11, "lower_mark_eV": -6.0, "upper_mark_eV": -4.0}}, "states_at_the_fermi_level_per_eV_per_atom": 0.51, "mean_states_per_eV_per_atom_in_ranges_from_the_fermi_level": {"−1.5 to 0 eV": 0.36, "−0.3 to 0 eV": 0.62, "0 to 0.3 eV": 0.36, "0 to 1.5 eV": 0.57}, "shares_at_the_fermi_level_percent": {"Y 4d": 85, "Te 5p": 3, "Se 4p": 2, "the rest": 10}, "states_at_the_fermi_level_per_eV_per_atom_of_its_element": {"Y 4d": 0.81, "C 2p": 0.033, "Te 5s": 0.006, "Te 5p": 0.066, "Se 4p": 0.055}}, "structure": {"cell": {"a": 8.173, "c": 20.948}, "sites": [["Y", "6c", 0, 0, 0.2616], ["Y", "18h", 0.1469, 0.8531, 0.0662], ["C", "3a", 0, 0, 0], ["Te", "9d", 0.5, 0, 0.5], ["Se", "9e", 0.5, 0, 0]], "relaxed_in": "r²SCAN+rVV10", "starting_structure": "a calculated one from the Alexandria database"}, "ground_state": {"method": "r²SCAN+rVV10", "program": "our DFT code", "energy_above_hull_meV_per_atom": 78, "magnetic_order": "none"}, "notes_on_the_results": {"notes": ["Part of Y 4d lies far down, among the s bands, which pull its lower mark down to −9.0 eV, and can pull its centre too, which comes out at −2.97 eV, so neither is given as a value.", "Within 1.5 eV of the Fermi level the density of states, per eV and atom and averaged over about 0.1 eV, is highest (0.93) at +1.45 eV. Unaveraged, it is under 0.002, as in a gap or a very light band, from about −2.43 to −1.48 eV."]}, "run_times": {"this_property": ["Our DFT code, r²SCAN+rVV10 single point with density of states, 2 runs (15 atoms, 10×10×10 k-mesh for the density of states, spin-polarised): 2.7 min (6×6×6 k-mesh) and 4.0 min (8×8×8 k-mesh) on 16 vCPUs (Intel Xeon)."]}}